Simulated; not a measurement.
{"material": "amorphous SiO₂/largely crystalline HfO₂ with an oxide layer of 50% Ca and 50% Zr", "family": "dipole layers between amorphous silica and largely crystalline hafnia", "design": {"dopant": "Zr", "codopant": "Ca", "share": 50}, "added_cations_1e14_per_cm2": {"Ca": 3.63, "Zr": 3.63}, "method": "Learned potentials made this structure. NEP89 quenched the two films, and PET-MAD relaxed them, and then, with every mass set to 25 u, melted the middle of the stack at 5000 K, held it at 3200 K for 4.5 ps, cooled it to 1400 K in 9 ps and then to 100 K, and relaxed it. r²SCAN at 500 eV (PAW, Γ point, dipole correction) then relaxed it for up to 12 steps, towards 0.12 eV/Å. Atoms tagged 0 stayed where the potentials put them, and those tagged 2 moved as one body. The undoped stacks' and crystalline oxides' values were calculated beforehand in the DFT code, with the same PAW files. A threshold shift is the vacuum step of a blank, which is the same stack with a layer of HfO₂, less this stack's.", "check_against_measurements": "This method missed its check: for six elements, differences between mean shifts were 0.32 V off, where 0.25 was allowed and predicting no change gives 0.44. That supports a large change's direction, and not its size. The other quantities are unchecked. No measured shift was compared for Ca. No measured shift was compared for Zr.", "limits": "There is no silicon channel, gate metal or fixed charge, and the layer was put at the interface by hand. The potentials have no explicit long-range electrostatics. PET-MAD's energies favour large dipoles more than r²SCAN's do, so it probably exaggerates differences between layers. The slab's free faces can set its gap. The melt's height is fixed by an assumed volume for each oxide, which the added thickness mostly repeats.", "note": "This is one small glass. Its step scatters from glass to glass by 0.6 to 1.2 V, depending on the layer, so only the mean of many is a prediction. A state's shares are as the DFT code divides it among the atoms, and another division would give other shares.", "zero_of_the_shifts": "The blank only adds HfO₂ to HfO₂, which should shift nothing, yet its vacuum step lies 0.26 ± 0.05 V from that of the stack with no layer, for an unknown cause. So the zero of these shifts is unsure by about that much, and those from the blank were mostly more negative than the measured ones.", "threshold_shift_of_all_cells_V": {"mean": -0.482, "standard_error": 0.075, "cells": 127, "mean_from_the_stack_with_no_layer": -0.213}, "r2SCAN": {"vacuum_step_hafnia_less_silica_eV": -0.745, "slab_gap_eV": 4.136, "highest_filled_state_shares": {"O": 0.94, "Si": 0.0, "Hf": 0.06, "Ca": 0.0, "Zr": 0.0}, "lowest_empty_state_shares": {"O": 0.45, "Si": 0.04, "Hf": 0.06, "Ca": 0.1, "Zr": 0.35}, "threshold_shift_V": -0.271, "largest_force_left_eV_per_angstrom": 0.079, "dopants": {"Ca": {"effective_coordination_number": 4.37, "oxygen_bond_angstrom": 2.343, "share_of_its_oxygens_on_Si": 0.47, "share_of_its_oxygens_on_Hf": 0.42}, "Zr": {"effective_coordination_number": 4.94, "oxygen_bond_angstrom": 2.072, "share_of_its_oxygens_on_Si": 0.32, "share_of_its_oxygens_on_Hf": 0.53}}, "Si_O_Si_bridges": 43, "oxygens_on_one_Si": 10, "O_O_bonds": 0}, "structure_from_the_learned_potentials": {"cell_angstrom": [10.5, 10.5, 29.0], "elements": "O Si O O O Si Si Si Si O O Si O O O O Si O O O O O O Si O Si O O O O O Si O O O O Si O O Si O O Si O Si Si O O O Si Si Si Si O Si Si O Si O O O Si Si O O O O O O O O O O Hf O O O Hf Hf Hf O O O Hf O O O O Hf Hf Hf Hf O Hf Hf O O O O O Hf Hf O O O Hf Hf Hf O O O O O O O Hf O O O O O O O Hf O O Hf Hf Hf O O Hf O O O O Hf O O O O O O Hf O Ca O O Zr Ca O Ca O O Ca O Zr O Zr O O O O Zr", "tags": "10011101111111000001100011010111011110101011100001010001110100000111000122221112212121111111212211222121222122221112111221121212211122112211221211111111111111111111", "positions_angstrom": [[5.251, 10.21, 16.792], [4.524, 10.298, 5.856], [1.972, 4.996, 6.402], [3.488, 0.152, 9.837], [3.841, 5.897, 12.872], [3.954, 2.989, 12.216], [3.104, 3.962, 6.972], [1.228, 7.258, 14.092], [6.35, 3.347, 14.314], [1.073, 8.442, 10.282], [8.684, 6.416, 13.337], [1.413, 9.055, 11.712], [3.823, 1.365, 12.144], [7.104, 1.449, 11.537], [4.598, 0.019, 7.494], [3.506, 0.895, 5.192], [0.924, 6.164, 6.867], [7.426, 4.479, 6.249], [9.435, 8.549, 8.566], [1.208, 5.83, 13.262], [6.304, 1.888, 15.058], [1.912, 10.171, 6.797], [0.801, 6.593, 8.436], [9.848, 1.529, 6.2], [0.615, 8.414, 13.014], [0.185, 5.859, 16.486], [3.828, 8.836, 5.631], [9.285, 2.35, 11.501], [4.62, 3.964, 6.305], [2.534, 3.593, 12.757], [7.039, 6.482, 9.345], [10.418, 7.575, 9.471], [3.237, 8.404, 8.15], [5.088, 3.291, 13.306], [9.534, 4.723, 16.166], [6.454, 7.692, 11.572], [3.069, 0.188, 11.391], [7.57, 10.186, 7.449], [2.609, 7.878, 14.569], [2.565, 8.672, 6.676], [1.425, 0.21, 11.639], [9.697, 3.078, 6.606], [7.752, 2.95, 11.727], [4.606, 6.272, 10.068], [5.844, 7.325, 10.09], [2.15, 1.126, 6.075], [9.974, 0.565, 7.513], [9.91, 5.659, 6.483], [6.497, 2.114, 6.836], [3.641, 4.966, 9.964], [7.138, 0.727, 6.265], [8.643, 0.81, 11.228], [8.919, 4.444, 6.954], [8.658, 4.427, 8.573], [4.135, 9.626, 8.778], [7.294, 4.876, 9.322], [7.648, 3.449, 13.277], [2.508, 5.216, 12.44], [6.092, 4.233, 8.451], [3.101, 9.088, 11.928], [2.488, 2.455, 6.971], [8.942, 10.105, 8.331], [6.124, 3.7, 6.908], [1.508, 7.546, 6.193], [8.492, 1.073, 5.42], [7.329, 4.187, 10.797], [8.667, 0.353, 9.709], [9.478, 7.109, 10.696], [3.309, 4.565, 8.437], [6.03, 0.002, 5.32], [0.724, 1.404, 5.343], [4.271, 3.655, 10.764], [3.615, 2.725, 21.99], [5.365, 3.842, 22.271], [0.118, 5.252, 21.789], [5.358, 5.213, 23.74], [1.825, 8.742, 20.151], [7.298, 7.448, 19.726], [7.083, 2.352, 19.7], [7.118, 1.259, 23.38], [7.115, 0.002, 21.799], [7.789, 9.244, 14.082], [1.864, 10.462, 23.752], [1.787, 10.178, 18.286], [7.112, 7.976, 21.982], [4.234, 5.904, 18.594], [0.082, 8.997, 18.23], [5.517, 1.014, 20.185], [0.142, 7.511, 19.644], [3.388, 7.418, 19.637], [0.184, 2.301, 19.758], [9.447, 2.4, 16.7], [3.603, 5.253, 21.789], [5.616, 10.056, 18.777], [8.868, 3.84, 22.274], [8.861, 5.215, 23.741], [5.354, 8.353, 20.054], [8.598, 0.392, 16.328], [8.87, 10.463, 23.751], [5.365, 10.463, 23.754], [5.362, 9.093, 22.281], [3.618, 1.834, 20.001], [3.612, 0.001, 21.797], [4.119, 4.212, 16.655], [0.117, 2.726, 21.992], [3.608, 6.504, 23.375], [1.865, 3.843, 22.278], [8.867, 10.235, 18.428], [0.116, 0.003, 21.793], [0.111, 7.977, 21.984], [5.369, 2.406, 23.8], [1.857, 7.656, 23.804], [8.783, 3.676, 20.181], [7.035, 5.951, 18.279], [5.371, 3.439, 20.128], [3.616, 1.256, 23.38], [9.97, 2.298, 14.852], [0.017, 3.577, 18.197], [7.811, 3.232, 17.822], [1.868, 2.405, 23.808], [5.363, 7.653, 23.802], [8.958, 1.173, 19.874], [3.084, 8.354, 17.886], [7.11, 6.506, 23.37], [0.063, 1.073, 17.872], [7.108, 5.252, 21.785], [5.505, 5.582, 16.825], [8.863, 9.094, 22.277], [0.117, 1.254, 23.381], [1.654, 5.265, 16.669], [5.017, 7.248, 15.937], [8.83, 4.889, 18.514], [7.119, 2.727, 21.987], [8.858, 7.656, 23.801], [4.924, 9.682, 14.41], [1.67, 0.988, 19.895], [1.861, 9.094, 22.278], [3.61, 7.976, 21.99], [3.193, 2.538, 18.192], [8.958, 6.342, 20.013], [1.862, 5.214, 23.751], [8.866, 2.406, 23.807], [7.074, 0.843, 18.325], [0.111, 6.508, 23.374], [3.691, 0.066, 18.904], [9.681, 4.462, 13.877], [9.195, 10.118, 12.122], [2.44, 10.496, 16.371], [2.699, 4.537, 18.239], [4.844, 7.702, 13.29], [1.962, 3.536, 20.169], [9.845, 0.079, 14.33], [5.37, 8.761, 9.461], [7.271, 8.783, 18.238], [4.022, 1.903, 16.274], [10.093, 6.469, 17.864], [3.739, 8.909, 15.968], [0.2, 7.016, 15.313], [8.417, 7.906, 12.322], [6.457, 4.58, 15.31], [2.283, 5.332, 10.812], [1.764, 6.236, 19.45], [8.865, 8.84, 20.144], [6.649, 10.365, 15.233]]}, "structure_after_r2SCAN": {"cell_angstrom": [10.5, 10.5, 29.0], "elements": "O Si O O O Si Si Si Si O O Si O O O O Si O O O O O O Si O Si O O O O O Si O O O O Si O O Si O O Si O Si Si O O O Si Si Si Si O Si Si O Si O O O Si Si O O O O O O O O O O Hf O O O Hf Hf Hf O O O Hf O O O O Hf Hf Hf Hf O Hf Hf O O O O O Hf Hf O O O Hf Hf Hf O O O O O O O Hf O O O O O O O Hf O O Hf Hf Hf O O Hf O O O O Hf O O O O O O Hf O Ca O O Zr Ca O Ca O O Ca O Zr O Zr O O O O Zr", "tags": "10011101111111000001100011010111011110101011100001010001110100000111000122221112212121111111212211222121222122221112111221121212211122112211221211111111111111111111", "positions_angstrom": [[5.188, 10.137, 16.698], [4.524, 10.298, 5.856], [1.972, 4.996, 6.402], [3.474, 0.145, 9.83], [3.778, 5.814, 12.854], [3.863, 2.966, 12.215], [3.104, 3.962, 6.972], [1.149, 7.232, 14.035], [6.273, 3.271, 14.289], [1.048, 8.422, 10.261], [8.64, 6.311, 13.283], [1.365, 9.043, 11.687], [3.749, 1.343, 12.144], [7.042, 1.442, 11.448], [4.598, 0.019, 7.494], [3.506, 0.895, 5.192], [0.924, 6.164, 6.867], [7.426, 4.479, 6.249], [9.435, 8.549, 8.566], [1.128, 5.812, 13.199], [6.267, 1.794, 14.986], [1.912, 10.171, 6.797], [0.801, 6.593, 8.436], [9.848, 1.529, 6.2], [0.535, 8.393, 12.966], [0.084, 5.818, 16.369], [3.828, 8.836, 5.631], [9.223, 2.359, 11.501], [4.62, 3.964, 6.305], [2.418, 3.557, 12.703], [7.016, 6.493, 9.309], [10.397, 7.555, 9.465], [3.237, 8.404, 8.15], [4.953, 3.245, 13.353], [9.46, 4.673, 16.025], [6.427, 7.631, 11.57], [3.016, 0.165, 11.375], [7.57, 10.186, 7.449], [2.543, 7.825, 14.493], [2.565, 8.672, 6.676], [1.365, 0.196, 11.59], [9.697, 3.078, 6.606], [7.678, 2.937, 11.682], [4.585, 6.258, 10.068], [5.821, 7.312, 10.085], [2.15, 1.126, 6.075], [9.974, 0.565, 7.513], [9.91, 5.659, 6.483], [6.497, 2.114, 6.836], [3.618, 4.957, 9.968], [7.138, 0.727, 6.265], [8.6, 0.812, 11.22], [8.919, 4.444, 6.954], [8.658, 4.427, 8.573], [4.135, 9.626, 8.778], [7.289, 4.892, 9.31], [7.54, 3.404, 13.232], [2.429, 5.184, 12.403], [6.092, 4.233, 8.451], [3.039, 9.076, 11.916], [2.488, 2.455, 6.971], [8.942, 10.105, 8.331], [6.124, 3.7, 6.908], [1.508, 7.546, 6.193], [8.492, 1.073, 5.42], [7.297, 4.207, 10.783], [8.686, 0.359, 9.704], [9.454, 7.068, 10.672], [3.309, 4.565, 8.437], [6.03, 0.002, 5.32], [0.724, 1.404, 5.343], [4.228, 3.639, 10.775], [3.558, 2.659, 21.867], [5.308, 3.776, 22.148], [0.061, 5.186, 21.667], [5.301, 5.147, 23.617], [1.768, 8.679, 20.03], [7.233, 7.38, 19.618], [7.021, 2.276, 19.594], [7.061, 1.193, 23.258], [7.058, -0.064, 21.676], [7.756, 9.1, 14.062], [1.807, 10.397, 23.63], [1.728, 10.121, 18.198], [7.055, 7.91, 21.859], [4.144, 5.835, 18.482], [0.031, 8.93, 18.123], [5.45, 0.954, 20.075], [0.072, 7.441, 19.534], [3.32, 7.346, 19.539], [0.131, 2.246, 19.652], [9.394, 2.334, 16.605], [3.546, 5.187, 21.667], [5.546, 9.991, 18.685], [8.811, 3.775, 22.151], [8.804, 5.15, 23.618], [5.287, 8.283, 19.941], [8.551, 0.332, 16.23], [8.813, 10.397, 23.628], [5.308, 10.398, 23.631], [5.305, 9.028, 22.158], [3.556, 1.789, 19.875], [3.555, -0.065, 21.674], [4.015, 4.156, 16.55], [0.06, 2.66, 21.869], [3.551, 6.438, 23.252], [1.808, 3.777, 22.155], [8.81, 10.164, 18.341], [0.06, -0.063, 21.67], [0.054, 7.911, 21.862], [5.312, 2.34, 23.678], [1.8, 7.59, 23.682], [8.728, 3.611, 20.061], [6.954, 5.879, 18.189], [5.321, 3.388, 19.989], [3.559, 1.19, 23.258], [9.96, 2.214, 14.77], [-0.038, 3.525, 18.077], [7.766, 3.148, 17.712], [1.811, 2.34, 23.685], [5.306, 7.587, 23.68], [8.91, 1.106, 19.769], [3.051, 8.299, 17.786], [7.053, 6.44, 23.247], [0.014, 1.01, 17.776], [7.051, 5.186, 21.663], [5.408, 5.519, 16.76], [8.806, 9.028, 22.154], [0.06, 1.189, 23.258], [1.561, 5.234, 16.52], [4.955, 7.171, 15.834], [8.748, 4.829, 18.409], [7.062, 2.661, 21.864], [8.801, 7.59, 23.679], [4.902, 9.582, 14.325], [1.613, 0.927, 19.801], [1.804, 9.028, 22.155], [3.554, 7.911, 21.868], [3.086, 2.475, 18.064], [8.888, 6.276, 19.908], [1.805, 5.148, 23.629], [8.809, 2.34, 23.685], [7.018, 0.759, 18.229], [0.054, 6.442, 23.252], [3.632, 0.032, 18.774], [9.655, 4.328, 13.752], [9.119, 10.128, 12.138], [2.366, 10.431, 16.256], [2.584, 4.481, 18.101], [4.906, 7.524, 13.356], [1.902, 3.48, 20.046], [9.834, -0.015, 14.315], [5.361, 8.758, 9.466], [7.212, 8.711, 18.126], [3.919, 1.848, 16.159], [10.006, 6.404, 17.758], [3.672, 8.862, 15.878], [0.11, 7.026, 15.246], [8.388, 7.84, 12.328], [6.397, 4.495, 15.29], [2.238, 5.322, 10.776], [1.689, 6.18, 19.319], [8.804, 8.776, 20.021], [6.608, 10.265, 15.183]]}, "run_times": ["melt and quench of 2 cells with the learned potential PET-MAD, 64 runs (164 atoms): 1,963 to 5,732 s each on 4 vCPUs (AMD EPYC, Intel Xeon).", "r²SCAN relaxation, 127 runs (164 atoms): 104 to 916 s each on 16 vCPUs (AMD EPYC, Intel Xeon).", "HSE06 single point, 4 runs (164 atoms): 477 to 692 s each on 16 vCPUs (AMD EPYC, Intel Xeon)."]}